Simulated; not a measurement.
{"formula": "V2SiO4", "space_group": "Fd-3m", "property": "dielectric response", "method": {"name": "r²SCAN+U (U = 1 eV on V) finite displacements for the vibrations and the Born charges, by forces and Berry phases, and HSE06 perturbation theory for the electronic permittivity, at 0 K, in its magnetic order and averaged over that order's domains", "program": "dft", "known_error": "In our tests of this method on magnetic insulators in which HSE06 gave a value, most of them with a U, the electronic permittivity was typically 5% from the measured one (12 crystals, whose mean errors reached 10%), and the static one typically 7% (15, many measured at room temperature, whose mean errors reached 21%)."}, "notes": ["Perturbation theory here doesn't take r²SCAN with spin, so the electronic permittivity is HSE06's, on the same structure.", "The indices and the reflectance, at normal incidence, hold well below the gap and above the vibrations, and the polarisability is by Clausius and Mossotti's relation.", "Tensors have x along a and y in the plane of a and b, and a Born tensor is that of the atom at its site's listed position, with a row for each direction of the field.", "The listed frequencies are harmonic, at Γ and transverse, with each degenerate set given once. Stability away from Γ wasn't calculated.", "The remaining notes are on the crystal's structure and ground state.", "In our tests on oxides, the gap in r²SCAN with a U missed measured ones by 0.5 eV on average, and was about as often too wide as too narrow.", "r²SCAN+U can choose the wrong magnetic order, or give one to a crystal that really has none."], "caution": "Some of these results are doubtful; see the notes after them.", "structure": {"origin_choice": 2, "cell": {"a": 8.24}, "sites": [["V", "16c", 0, 0, 0], ["Si", "8b", 0.375, 0.375, 0.375], ["O", "32e", 0.2596, 0.2596, 0.2596]], "relaxed_in": "r²SCAN+U (U = 1 eV on V)", "starting_structure": "a calculated one from the Materials Project"}, "values": {"static_permittivity": 7.82, "electronic_permittivity": 4.35, "ionic_permittivity": 3.47, "refractive_index": 2.09, "principal_refractive_indices": [2.086, 2.086, 2.086], "birefringence": 0.0, "reflectance_below_the_gap": 0.124, "electronic_polarisability_Å3_per_formula_unit": 8.81, "static_permittivity_tensor": [[7.82, 0, 0], [0, 7.82, 0], [0, 0, 7.82]], "electronic_permittivity_tensor": [[4.35, 0, 0], [0, 4.35, 0], [0, 0, 4.35]], "born_charges_e": [{"site": "V", "mean": 2.06, "tensor": [[2.06, -0.17, -0.17], [-0.17, 2.06, -0.17], [-0.17, -0.17, 2.06]]}, {"site": "Si", "mean": 3.66}, {"site": "O", "mean": -1.94, "tensor": [[-1.94, -0.35, -0.35], [-0.35, -1.94, -0.35], [-0.35, -0.35, -1.94]]}], "infrared_active_frequencies_cm-1": [244, 396, 525, 835], "permittivity_that_each_adds": [0.09, 1.9, 0.4, 1.07], "other_optical_frequencies_cm-1": [209, 283, 312, 313, 347, 400, 406, 481, 567, 820, 853, 860], "highest_polar_longitudinal_frequency_cm-1": 946}, "ground_state": {"method": "r²SCAN+U", "program": "dft", "energy_above_hull_meV_per_atom": 0, "magnetic_order": "antiferromagnetic"}, "notes_on_the_results": {"notes": ["Those differ slightly, which adds to the error of any difference between the runs, and can by itself fail a check.", "Of the 3.47 that the ions add to the mean permittivity, 1.90 comes from the vibration at 396 cm⁻¹ (kinetic energy 48% V and 43% O), 1.07 from that at 835 cm⁻¹ (59% O and 41% Si) and 0.40 from that at 525 cm⁻¹ (57% O, 28% Si and 16% V). The polar vibrations' mean frequency, weighted by what each adds and taken over inverse squares, is 472 cm⁻¹. That leaves out those under 396 cm⁻¹, which together add only 0.09.", "The lowest optical vibration's kinetic energy is 83% V and 17% O, and the highest one's 59% O and 41% Si.", "The structure's symmetry forbids piezoelectricity.", "For comparison, the crystal was relaxed again and calculated wholly in PBEsol, with a U of 2.4 eV on V. Its volume there is 0.6% smaller. Its gap on the k-mesh is then 2.21 eV. That gives a mean electronic permittivity of 5.00 and a static one of 8.61, with the lowest vibration at 207 cm⁻¹. That relaxation, and any run in PBEsol with phonons or Berry phases, count in this record's times, but not in its values.", "The remaining notes are on the crystal's structure and ground state.", "The crystal's relaxation began in space group Imma with 14 atoms in the primitive cell, and ended within 0.03 Å of the higher symmetry of space group Fd-3m.", "In its magnetic order, a distortion shifts atoms by up to 0.04 Å, which is averaged out in the structure that is given."]}, "run_times": {"this_property": ["r²SCAN+U finite-difference Γ-point phonons with their ground state (28 atoms, 72 k-points, spin-polarised): 24 min on 16 vCPUs (AMD EPYC).", "r²SCAN+U single point with Berry-phase polarisation (28 atoms, 100 k-points, spin-polarised): 96 s on 16 vCPUs (AMD EPYC).", "r²SCAN+U single point with Berry-phase polarisation, 21 runs (28 atoms, 100 k-points, spin-polarised): 37 to 48 s each on 16 vCPUs (AMD EPYC), summing to 14 min.", "HSE06 single point (28 atoms, 3×3×3 k-mesh, spin-polarised): 34 s on 16 vCPUs (AMD EPYC).", "HSE06 DFPT permittivity and Born charges with their ground state (28 atoms, 3×3×3 k-mesh, spin-polarised): 21 min on 32 vCPUs (AMD EPYC).", "PBEsol+U single point, 2 runs (28 atoms, spin-polarised): 16 s (36 k-points) and 27 s (150 k-points) on 4 vCPUs (AMD EPYC).", "PBEsol+U relaxation (28 atoms, 36 k-points, spin-polarised, 8 steps): 27 s on 16 vCPUs (AMD EPYC).", "PBEsol+U single point with band energies, 3 runs (28 atoms, 150 k-points, spin-polarised): from 22 s (bands at 23 k-points) to 36 s (bands at 65 k-points) on 16 vCPUs, summing to 81 s.", "PBEsol+U DFPT Γ-point phonons, permittivity and Born charges with their ground state (28 atoms, 64 k-points, further k-points of its own for the field's response, spin-polarised): 2.4 min on 16 vCPUs (AMD EPYC).", "Together these used 23 vCPU-hours."]}}